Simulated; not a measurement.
{"formula": "Cu3SbSe3", "space_group": "Pnma", "property": "point defect", "of": {"defect": "Se on Sb's site"}, "method": {"name": "r²SCAN supercell at one k-point, searched from several starting structures in PBEsol, corrected for its size, and set against HSE06's band edges", "program": "VASP 6.6.1, with our DFT code for the band edges and the permittivity, and pydefect 0.10.1 for the correction"}, "notes": ["Charges from +1 to −1 were calculated, in a supercell of 56 atoms whose images lie 10.5 Å apart. There, at one mean-value k-point, away from Γ, VASP relaxed twelve defect structures with PBEsol, and then, with r²SCAN, the best at each charge that the defect held. A relaxation stops, often at its first step in the second functional, once it is predicted to gain under 4 meV more in the first or 8 meV in the second, and that gain is counted. One that runs out of steps may have up to 50 meV left. The size correction (after Kumagai and Oba) uses a static permittivity of 12.2 to 18.9 by axis.", "The remaining notes are on the crystal's structure and ground state.", "r²SCAN puts Cu's and Ag's filled d levels too high, so such a compound's gap is typically 0.6 to 1.1 eV too narrow, and can close."], "caution": "Some of these results are doubtful; see the notes after them.", "values": {"host_band_gap_eV": 1.32, "stable_charges": [1, -1], "transition_levels": [{"charges": "+1/-1", "above_valence_band_eV": 0.35, "below_conduction_band_eV": 0.96}], "formation_energy_with_fermi_level_at_valence_band_top_eV": {"+1": 1.3, "-1": 2.0}, "formation_energy_with_fermi_level_in_mid_gap_eV": 1.34, "growth_for_these_energies": {"favours_the_defect": "most", "chemical_potentials_from_elements_at_0_K_eV": {"Se": -0.48, "Sb": -0.05}, "in_equilibrium_with": ["the phases into which the crystal would decompose, in its place", "elemental Cu", "solid Cu₃Se₂ from the Materials Project", "solid CuSbSe₂ from the Materials Project"]}}, "structure": {"cell": {"a": 8.017, "b": 10.604, "c": 6.829}, "sites": [["Cu", "4c", 0.209, 0.25, 0.0532], ["Cu", "8d", 0.1034, 0.0508, 0.2269], ["Sb", "4c", 0.2472, 0.25, 0.6165], ["Se", "4c", 0.0089, 0.25, 0.3555], ["Se", "8d", 0.1576, 0.0598, 0.8449]], "relaxed_in": "r²SCAN", "starting_structure": "a measured one from the Crystallography Open Database"}, "ground_state": {"method": "r²SCAN", "program": "our DFT code", "energy_above_hull_meV_per_atom": 31, "magnetic_order": "none"}, "notes_on_the_results": {"notes": ["Aligned by the mean electrostatic potential, HSE06's valence-band top lies 0.57 eV below r²SCAN's, and its conduction-band bottom 0.02 eV above r²SCAN's, whose gap is 0.73 eV with the supercell's settings. These values leave out spin–orbit coupling, which narrows the ground state's gap by 0.03 eV. Unless it is said below, a deep level stays put while those edges move, so its depth changes by that edge's shift.", "The level (+1/−1) takes more than one electron at once (negative U), and there the charge 0 lies 0.32 eV higher by a hydrogen-like estimate.", "At a charge of +1, it has 3 Se at 2.45 to 2.58 Å and 1 Cu at 3.04 Å, where Sb had 3 Se at 2.61 to 2.65 Å and 1 Cu at 3.00 Å, and lies 0.3 Å off the site. At a charge of −1, it has 3 Se at 2.53 to 2.66 Å and 1 Cu at 2.66 Å, where Sb had 3 Se at 2.61 to 2.65 Å and 1 Cu at 3.00 Å, and lies 1.1 Å off the site.", "These energies put the crystal 31 meV per atom above its competing phases of other formulas, so it is taken as level with them, which narrows the chemical potentials' range or fixes them.", "The level (+1/−1) lies inside r²SCAN's own valence band, and would leave the gap if it moved with that edge to HSE06's. Only the nearest neighbours are listed, so longer bonds may be left out."], "on_the_method": {"known_error": "This sort of defect wasn't checked systematically, but donors' levels deeper than 0.1 eV were 0.4 eV from measured ones on average, and anion vacancies' 0.6 eV; formation energies were 0.5 eV off for Schottky and Frenkel pairs, nearly all in halides, and a like calculation of neutral oxygen vacancies was 0.8 eV off."}}, "run_times": {"this_property": ["Our DFT code, HSE06 single point with band energies (28 atoms, 36 k-points, bands at 4 k-points): 9.9 min on 32 vCPUs (AMD EPYC).", "Our DFT code, r²SCAN single point with band energies (28 atoms, 54 k-points, bands at 4 k-points): 16 s on 16 vCPUs (AMD EPYC).", "Our DFT code, r²SCAN DFPT Γ-point phonons, permittivity and Born charges with their ground state (28 atoms, 54 k-points, further k-points of its own for the field's response): 7.7 min on 16 vCPUs (AMD EPYC).", "pydefect, finite-size charge corrections, 11 runs: 2 to 4 s each on 4 vCPUs (Intel Xeon), summing to 25 s.", "Its runs, timed or not, include those on the perfect crystal, and any on an element, but not those behind its hull of competing phases."]}}